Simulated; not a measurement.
{"material": "Hf₃Rh₅ on N-terminated diamond(110)", "family": "contacts to diamond", "design": {"semiconductor": "diamond", "face": "(110)", "contact": "Hf3Rh5", "termination": "N"}, "name": "Hf₃Rh₅ on N-terminated diamond(110)", "semiconductor": "diamond", "semiconductor_face": "(110)", "contact": "Hf3Rh5", "contact_structure": "relaxed from COD 1523697", "contact_space_group": "Pbam", "spin": "none, so any magnetic order is left out", "terminating_element": "N", "segregated_element": null, "method": "Periodic cells of alternating semiconductor and contact, each with two interfaces and its own orientation of the contact, which takes the strain. The learned potential PET-MAD chose each cell's endings and arrangement. Our DFT code then relaxed all but the semiconductor's middle in r²SCAN (PAW, 480 eV). A barrier joins r²SCAN's Fermi level to the bulk's HSE06 band edges through the electrostatic potential in that middle, with spin–orbit coupling in the valence edge. It and the interface energy are means of the cell's two interfaces. The interface energy is against the bulk semiconductor and the strained contact, whose strain energy is the learned potential's, at the chemical potentials given, which are in the middle of any range that is left free, and against the pure element for any added atoms. That with no reservoir has each cell at the potentials that favour it least, of those that the two crystals allow. A relaxation has settled once its forces are under 0.12 eV/Å and the next step promises under 0.03 eV, or once they are under 0.35 eV/Å and two steps have gained under 0.03 eV.", "check_against_measurements": {"summary": "This method failed its comparison with measurements on such contacts. Against published hole barriers of 38 contacts on bare or terminated diamond, it was 0.62 eV off (root mean square), and 0.31 eV too high on average. The difference between two contacts or terminations was 0.66 eV off, which ties with the 0.67 eV of predicting none. Compounds and interface energies are unchecked. That comparison came before terminated faces were made to keep their order, and a rerun of most of those cases was no better. The calculated gap is 5.30 eV, against a measured 5.47 (as quoted by Baumann and Nemanich, Journal of Applied Physics 83, 2072, 1998). So these values are this method's, and aren't known to be a real contact's.", "properties": {}}, "notes": ["with one cell, the barrier is that of the arrangement found, and another search could give a different one", "every interface is clean and at 0 K; the search lets the outer 3 to 4 Å of each crystal mix, which for a reactive metal can take up most or all of the contact, as that may be only 11 Å thick", "the search is short and can miss the lowest arrangement, and the barriers have no image lowering or band bending", "the k-mesh is shifted to leave out the zone's centre, so states at a band's very edge aren't sampled; a negative barrier means that the Fermi level lies in the band, and its size is rough", "VASP supplied the band edges' small steps from the k-mesh to the true extrema, and the spin–orbit shift", "each face has one terminating atom for each of its outer atoms, and the search favoured arrangements that keep that layer on it under the contact"], "electron_barrier_eV": 2.23, "hole_barrier_eV": 3.07, "hse06_band_gap_eV": 5.3, "interface_energy_J_per_m2": 6.05, "interface_energy_with_no_reservoir_J_per_m2": 6.31, "values_are": "means over the cells", "cells_without_a_result": 0, "barrier_standard_error_eV": 0.17, "barrier_standard_error_is": "from the 0.17 eV by which such a contact's cells usually scatter", "chemical_potentials_against_the_elements_eV": {"C": 0.0, "Hf": -1.26, "Rh": -0.76}, "cells": [{"contact_face": "(110)", "contact_strains_percent": [2.2, 1.2], "area_angstrom2": 53.8, "formula": "C180Hf20N24Rh31", "electron_barrier_eV": 2.23, "hole_barrier_eV": 3.07, "interface_energy_J_per_m2": 6.05, "k_mesh": [6, 2, 1], "largest_force_eV_per_angstrom": 0.169, "relaxation_settled": true, "thickest_mixed_layer_angstrom": 0.0, "contact_atoms": 51, "contact_atoms_over_3.6_angstrom_from_the_semiconductors": 45, "structure_from_the_learned_potential": {"lattice_angstrom": [[2.518, 3.561, 0.0], [-10.071, 7.121, 0.0], [1.312, -3.482, 38.147]], "species": ["Rh", "Rh", "Hf", "Hf", "Rh", "Rh", "Hf", "Rh", "Rh", "Rh", "Hf", "Hf", "N", "N", "N", "N", "N", "N", "N", "N", "N", "N", "N", "N", "C", "C", "C", "C", "C", "C", "C", "C", "C", "C", "C", "C", "C", "C", "C", "C", "C", "C", "C", "C", "C", "C", "C", "C", "C", "C", "C", "C", "C", "C", "C", "C", "C", "C", "C", "C", "C", "C", "C", "C", "C", "C", "C", "C", "C", "C", "C", "C", "C", "C", "C", "C", "C", "C", "C", "C", "C", "C", "C", "C", "C", "C", "C", "C", "C", "C", "C", "C", "C", "C", "C", "C", "C", "C", "C", "C", "C", "C", "C", "C", "C", "C", "C", "C", "C", "C", "C", "C", "C", "C", "C", "C", "C", "C", "C", "C", "C", "C", "C", "C", "C", "C", "C", "C", "C", "C", "C", "C", "C", "C", "C", "C", "C", "C", "C", "C", "C", "C", "C", "C", "C", "C", "C", "C", "C", "C", "C", "C", "C", "C", "C", "C", "C", "C", "C", "C", "C", "C", "C", "C", "C", "C", "C", "C", "C", "C", "C", "C", "C", "C", "C", "C", "C", "C", "C", "C", "C", "C", "C", "C", "C", "C", "C", "C", "C", "C", "C", "C", "C", "C", "C", "C", "C", "C", "C", "C", "C", "C", "C", "C", "N", "N", "N", "N", "N", "N", "N", "N", "N", "N", "N", "N", "Hf", "Hf", "Rh", "Rh", "Rh", "Rh", "Hf", "Rh", "Rh", "Hf", "Hf", "Rh", "Rh", "Hf", "Rh", "Rh", "Hf", "Rh", "Rh", "Hf", "Rh", "Rh", "Hf", "Rh", "Rh", "Hf", "Hf", "Rh", "Rh", "Hf", "Rh", "Rh", "Hf", "Rh", "Rh", "Hf", "Rh", "Rh", "Hf"], "cartesian_positions_angstrom": [[-4.296, 3.446, -15.247], [-4.67, 6.378, -15.124], [-7.165, 5.467, -14.915], [-2.171, 1.946, -14.655], [-7.179, 8.148, -14.512], [0.022, 0.427, -14.142], [-2.824, 5.069, -13.724], [-0.487, 3.423, -13.393], [-5.589, 4.429, -13.118], [-8.193, 6.163, -12.632], [-5.578, 7.003, -12.457], [-8.354, 9.099, -12.341], [-6.794, 8.326, -10.952], [-7.094, 6.897, -10.942], [-9.252, 8.142, -10.712], [-4.607, 6.986, -10.672], [-6.042, 4.316, -10.653], [2.265, 3.674, -10.64], [-4.821, 3.497, -10.574], [1.056, 4.503, -10.576], [-1.307, 4.453, -10.569], [-0.114, 3.595, -10.566], [-3.66, 4.408, -10.564], [-2.494, 3.536, -10.558], [-7.468, 6.205, -9.662], [-6.368, 8.952, -9.658], [-6.183, 5.307, -9.502], [1.122, 1.796, -9.463], [-7.652, 9.845, -9.465], [-4.896, 6.206, -9.47], [-3.689, 5.302, -9.37], [-0.082, 2.692, -9.367], [-2.437, 6.207, -9.363], [-1.336, 1.791, -9.364], [-2.529, 2.676, -9.346], [-1.247, 5.324, -9.353], [-7.539, 7.123, -8.332], [-6.29, 8.018, -8.328], [-8.839, 7.996, -8.242], [-4.998, 7.129, -8.242], [-6.249, 4.456, -8.207], [2.479, 3.562, -8.192], [-5.003, 3.552, -8.14], [1.231, 4.457, -8.13], [-3.746, 4.444, -8.117], [-0.031, 3.566, -8.119], [-2.514, 3.552, -8.097], [-1.263, 4.453, -8.101], [-7.545, 6.237, -7.015], [-6.291, 8.902, -7.008], [-6.284, 5.355, -6.955], [-8.81, 8.884, -6.946], [-7.558, 9.786, -6.952], [-5.03, 6.25, -6.943], [-3.772, 5.349, -6.891], [-0.003, 2.659, -6.896], [-2.514, 6.239, -6.883], [-1.267, 1.773, -6.873], [-2.521, 2.668, -6.858], [-1.262, 5.342, -6.863], [-6.296, 8.009, -5.715], [-7.556, 7.116, -5.716], [-8.811, 8.0, -5.69], [-5.039, 7.13, -5.685], [-6.297, 4.46, -5.68], [-7.55, 10.667, -5.672], [-5.036, 3.572, -5.65], [1.26, 4.438, -5.64], [0.003, 3.546, -5.638], [-3.777, 4.459, -5.639], [-2.518, 3.562, -5.626], [-1.258, 4.444, -5.631], [-7.554, 6.231, -4.429], [-6.295, 8.898, -4.431], [-5.039, 6.236, -4.413], [-8.811, 8.891, -4.414], [-6.298, 5.344, -4.42], [-7.552, 9.784, -4.414], [-3.78, 5.346, -4.397], [0.001, 2.661, -4.395], [-2.521, 6.237, -4.398], [-1.257, 1.774, -4.391], [-2.515, 2.669, -4.388], [-1.256, 5.343, -4.392], [-7.553, 7.121, -3.147], [-6.294, 8.011, -3.147], [-2.518, 7.121, -3.147], [-3.777, 4.451, -3.147], [-5.036, 7.121, -3.147], [-3.777, 8.011, -3.147], [-2.518, 3.561, -3.147], [-1.259, 4.451, -3.147], [-7.553, 10.682, -3.147], [-8.812, 8.011, -3.147], [0.0, 3.561, -3.147], [-1.259, 0.89, -3.147], [-6.294, 8.902, -1.888], [-7.553, 6.231, -1.888], [-3.777, 5.341, -1.888], [-2.518, 6.231, -1.888], [-6.294, 5.341, -1.888], [-5.036, 6.231, -1.888], [-1.259, 5.341, -1.888], [-2.518, 2.67, -1.888], [-8.812, 8.902, -1.888], [-7.553, 9.792, -1.888], [-1.259, 1.78, -1.888], [0.0, 2.67, -1.888], [-7.553, 7.121, -0.629], [-6.294, 8.011, -0.629], [-2.518, 7.121, -0.629], [-3.777, 4.451, -0.629], [-5.036, 7.121, -0.629], [-3.777, 8.011, -0.629], [-2.518, 3.561, -0.629], [-1.259, 4.451, -0.629], [-7.553, 10.682, -0.629], [-8.812, 8.011, -0.629], [0.0, 3.561, -0.629], [1.259, 4.451, -0.629], [-6.294, 8.902, 0.629], [-7.553, 6.231, 0.629], [-3.777, 5.341, 0.629], [-2.518, 6.231, 0.629], [-6.294, 5.341, 0.629], [-5.036, 6.231, 0.629], [-1.259, 5.341, 0.629], [-2.518, 2.67, 0.629], [-8.812, 8.902, 0.629], [-7.553, 9.792, 0.629], [-1.259, 1.78, 0.629], [0.0, 2.67, 0.629], [-7.553, 7.121, 1.888], [-6.294, 8.011, 1.888], [-2.518, 7.121, 1.888], [-3.777, 4.451, 1.888], [-5.036, 7.121, 1.888], [-3.777, 8.011, 1.888], [-2.518, 3.561, 1.888], [-1.259, 4.451, 1.888], [-7.553, 10.682, 1.888], [-8.812, 8.011, 1.888], [0.0, 3.561, 1.888], [1.259, 4.451, 1.888], [-6.294, 8.902, 3.147], [-7.553, 6.231, 3.147], [-3.777, 5.341, 3.147], [-2.518, 6.231, 3.147], [-6.294, 5.341, 3.147], [-5.036, 6.231, 3.147], [-1.259, 5.341, 3.147], [-2.518, 2.67, 3.147], [-8.812, 8.902, 3.147], [-7.553, 9.792, 3.147], [-1.259, 1.78, 3.147], [0.0, 2.67, 3.147], [-5.036, 3.566, 4.381], [-2.512, 3.556, 4.384], [-3.775, 4.446, 4.38], [-5.039, 7.136, 4.388], [-1.256, 4.442, 4.39], [-6.297, 4.459, 4.39], [-0.001, 3.548, 4.413], [-6.3, 8.023, 4.413], [1.258, 4.433, 4.417], [-7.556, 7.13, 4.426], [-10.072, 7.119, 4.446], [-8.813, 8.008, 4.44], [-2.519, 6.227, 5.608], [-3.78, 5.347, 5.608], [-1.264, 5.338, 5.615], [-5.028, 6.241, 5.619], [-2.521, 2.659, 5.627], [-6.288, 5.359, 5.634], [-1.265, 1.756, 5.675], [-7.554, 6.244, 5.683], [-0.01, 2.653, 5.692], [-6.293, 8.914, 5.691], [-7.559, 9.787, 5.744], [1.252, 1.773, 5.742], [-5.031, 3.558, 6.844], [-3.778, 4.462, 6.844], [-2.549, 3.563, 6.847], [-6.265, 4.453, 6.855], [-1.287, 4.456, 6.86], [-5.01, 7.118, 6.872], [-6.257, 8.018, 6.935], [-0.036, 3.556, 6.938], [1.232, 4.435, 6.976], [-7.525, 7.134, 6.979], [-10.065, 7.115, 7.065], [-8.819, 8.015, 7.071], [-2.6, 2.7, 8.089], [-1.333, 5.353, 8.089], [-3.767, 5.342, 8.095], [-2.526, 6.24, 8.089], [-4.961, 6.222, 8.104], [-6.21, 5.317, 8.107], [-1.393, 1.797, 8.205], [-6.188, 8.855, 8.211], [-7.409, 6.222, 8.212], [-0.106, 2.707, 8.232], [-7.47, 9.744, 8.402], [1.18, 1.814, 8.41], [-2.626, 3.593, 9.264], [-3.798, 4.452, 9.294], [-1.471, 4.494, 9.29], [-6.187, 4.42, 9.295], [-5.012, 3.555, 9.3], [-4.826, 7.074, 9.313], [-0.251, 3.69, 9.393], [-6.037, 7.905, 9.388], [0.822, 4.586, 9.417], [-7.11, 7.003, 9.462], [0.792, 1.127, 9.7], [-9.583, 6.82, 9.708], [-8.015, 6.074, 11.127], [-0.737, 1.072, 11.227], [-8.2, 9.034, 11.402], [-3.045, 5.268, 11.508], [-0.715, 3.647, 11.933], [-5.944, 4.71, 12.295], [-3.507, 2.984, 12.63], [-6.355, 7.652, 12.964], [-9.203, 7.045, 13.295], [-4.183, 6.14, 13.609], [0.859, 2.595, 13.718], [-1.59, 1.652, 13.99], [-1.986, 4.588, 14.203], [-7.306, 5.672, 14.567], [-4.935, 4.002, 14.997], [-7.476, 8.485, 15.344], [0.056, 0.487, 16.081], [-0.212, 3.347, 16.099], [-5.215, 6.874, 16.111], [-2.939, 2.598, 16.071], [-2.929, 5.262, 16.761], [-8.007, 6.187, 17.134], [-5.64, 4.506, 17.508], [-8.432, 9.158, 17.892], [-1.286, 1.43, 18.178], [-1.25, 4.073, 18.483], [-6.298, 7.645, 18.521], [-3.727, 3.155, 18.824], [-4.146, 6.121, 19.138], [-9.466, 7.216, 19.532], [-7.107, 5.542, 19.904], [0.412, 2.901, 20.27], [-2.069, 1.983, 20.91], [-2.253, 4.783, 20.883], [-7.389, 8.424, 20.997], [-5.07, 4.104, 20.905], [-5.1, 6.794, 21.648], [-0.106, 0.604, 22.09], [-7.818, 6.066, 22.45]]}, "structure_relaxed_in_r2scan": {"lattice_angstrom": [[2.518, 3.561, 0.0], [-10.071, 7.121, 0.0], [1.29, -3.202, 38.345]], "species": ["Rh", "Rh", "Hf", "Hf", "Rh", "Rh", "Hf", "Rh", "Rh", "Rh", "Hf", "Hf", "N", "N", "N", "N", "N", "N", "N", "N", "N", "N", "N", "N", "C", "C", "C", "C", "C", "C", "C", "C", "C", "C", "C", "C", "C", "C", "C", "C", "C", "C", "C", "C", "C", "C", "C", "C", "C", "C", "C", "C", "C", "C", "C", "C", "C", "C", "C", "C", "C", "C", "C", "C", "C", "C", "C", "C", "C", "C", "C", "C", "C", "C", "C", "C", "C", "C", "C", "C", "C", "C", "C", "C", "C", "C", "C", "C", "C", "C", "C", "C", "C", "C", "C", "C", "C", "C", "C", "C", "C", "C", "C", "C", "C", "C", "C", "C", "C", "C", "C", "C", "C", "C", "C", "C", "C", "C", "C", "C", "C", "C", "C", "C", "C", "C", "C", "C", "C", "C", "C", "C", "C", "C", "C", "C", "C", "C", "C", "C", "C", "C", "C", "C", "C", "C", "C", "C", "C", "C", "C", "C", "C", "C", "C", "C", "C", "C", "C", "C", "C", "C", "C", "C", "C", "C", "C", "C", "C", "C", "C", "C", "C", "C", "C", "C", "C", "C", "C", "C", "C", "C", "C", "C", "C", "C", "C", "C", "C", "C", "C", "C", "C", "C", "C", "C", "C", "C", "C", "C", "C", "C", "C", "C", "N", "N", "N", "N", "N", "N", "N", "N", "N", "N", "N", "N", "Hf", "Hf", "Rh", "Rh", "Rh", "Rh", "Hf", "Rh", "Rh", "Hf", "Hf", "Rh", "Rh", "Hf", "Rh", "Rh", "Hf", "Rh", "Rh", "Hf", "Rh", "Rh", "Hf", "Rh", "Rh", "Hf", "Hf", "Rh", "Rh", "Hf", "Rh", "Rh", "Hf", "Rh", "Rh", "Hf", "Rh", "Rh", "Hf"], "cartesian_positions_angstrom": [[-4.269, 3.277, -15.483], [-4.69, 6.231, -15.306], [-7.198, 5.317, -14.974], [-2.134, 1.79, -14.833], [-7.198, 7.966, -14.57], [0.046, 0.301, -14.208], [-2.819, 4.923, -13.953], [-0.449, 3.28, -13.588], [-5.551, 4.198, -13.329], [-8.224, 6.005, -12.594], [-5.547, 6.789, -12.537], [-8.379, 8.998, -12.454], [-6.768, 8.314, -10.986], [-7.099, 6.871, -10.984], [-9.247, 8.139, -10.709], [-4.609, 6.984, -10.694], [-6.061, 4.32, -10.654], [2.272, 3.67, -10.65], [-4.829, 3.513, -10.581], [1.056, 4.492, -10.572], [-1.299, 4.451, -10.57], [-0.107, 3.602, -10.569], [-3.664, 4.401, -10.561], [-2.481, 3.553, -10.562], [-7.469, 6.197, -9.682], [-6.373, 8.95, -9.682], [-6.19, 5.292, -9.504], [1.116, 1.788, -9.482], [-7.656, 9.838, -9.486], [-4.901, 6.211, -9.487], [-3.696, 5.3, -9.376], [-0.083, 2.705, -9.374], [-2.444, 6.217, -9.374], [-1.333, 1.785, -9.368], [-2.524, 2.682, -9.356], [-1.248, 5.324, -9.358], [-7.544, 7.118, -8.338], [-6.296, 8.018, -8.338], [-8.843, 7.999, -8.245], [-5.006, 7.128, -8.249], [-6.254, 4.453, -8.203], [2.476, 3.554, -8.196], [-5.004, 3.552, -8.134], [1.229, 4.453, -8.129], [-3.744, 4.446, -8.116], [-0.031, 3.561, -8.115], [-2.515, 3.555, -8.101], [-1.259, 4.453, -8.101], [-7.549, 6.231, -7.016], [-6.294, 8.903, -7.017], [-6.286, 5.351, -6.958], [-8.814, 8.882, -6.946], [-7.56, 9.779, -6.955], [-5.033, 6.25, -6.949], [-3.772, 5.354, -6.894], [-0.006, 2.654, -6.892], [-2.509, 6.235, -6.878], [-1.267, 1.771, -6.878], [-2.516, 2.667, -6.865], [-1.257, 5.343, -6.865], [-6.293, 8.012, -5.719], [-7.554, 7.12, -5.717], [-8.811, 8.0, -5.686], [-5.038, 7.131, -5.688], [-6.297, 4.462, -5.677], [-7.55, 10.666, -5.676], [-5.036, 3.572, -5.646], [1.261, 4.436, -5.645], [0.001, 3.548, -5.64], [-3.778, 4.462, -5.641], [-2.519, 3.562, -5.63], [-1.259, 4.447, -5.629], [-7.553, 6.231, -4.43], [-6.295, 8.899, -4.432], [-5.039, 6.239, -4.413], [-8.808, 8.893, -4.413], [-6.297, 5.347, -4.416], [-7.549, 9.785, -4.414], [-3.78, 5.348, -4.396], [0.003, 2.661, -4.395], [-2.521, 6.236, -4.394], [-1.256, 1.773, -4.395], [-2.518, 2.668, -4.388], [-1.259, 5.342, -4.389], [-7.553, 7.121, -3.147], [-6.294, 8.011, -3.147], [-2.518, 7.121, -3.147], [-3.777, 4.451, -3.147], [-5.036, 7.121, -3.147], [-3.777, 8.011, -3.147], [-2.518, 3.561, -3.147], [-1.259, 4.451, -3.147], [-7.553, 10.682, -3.147], [-8.812, 8.011, -3.147], [0.0, 3.561, -3.147], [-1.259, 0.89, -3.147], [-6.294, 8.902, -1.888], [-7.553, 6.231, -1.888], [-3.777, 5.341, -1.888], [-2.518, 6.231, -1.888], [-6.294, 5.341, -1.888], [-5.036, 6.231, -1.888], [-1.259, 5.341, -1.888], [-2.518, 2.67, -1.888], [-8.812, 8.902, -1.888], [-7.553, 9.792, -1.888], [-1.259, 1.78, -1.888], [0.0, 2.67, -1.888], [-7.553, 7.121, -0.629], [-6.294, 8.011, -0.629], [-2.518, 7.121, -0.629], [-3.777, 4.451, -0.629], [-5.036, 7.121, -0.629], [-3.777, 8.011, -0.629], [-2.518, 3.561, -0.629], [-1.259, 4.451, -0.629], [-7.553, 10.682, -0.629], [-8.812, 8.011, -0.629], [0.0, 3.561, -0.629], [1.259, 4.451, -0.629], [-6.294, 8.902, 0.629], [-7.553, 6.231, 0.629], [-3.777, 5.341, 0.629], [-2.518, 6.231, 0.629], [-6.294, 5.341, 0.629], [-5.036, 6.231, 0.629], [-1.259, 5.341, 0.629], [-2.518, 2.67, 0.629], [-8.812, 8.902, 0.629], [-7.553, 9.792, 0.629], [-1.259, 1.78, 0.629], [0.0, 2.67, 0.629], [-7.553, 7.121, 1.888], [-6.294, 8.011, 1.888], [-2.518, 7.121, 1.888], [-3.777, 4.451, 1.888], [-5.036, 7.121, 1.888], [-3.777, 8.011, 1.888], [-2.518, 3.561, 1.888], [-1.259, 4.451, 1.888], [-7.553, 10.682, 1.888], [-8.812, 8.011, 1.888], [0.0, 3.561, 1.888], [1.259, 4.451, 1.888], [-6.294, 8.902, 3.147], [-7.553, 6.231, 3.147], [-3.777, 5.341, 3.147], [-2.518, 6.231, 3.147], [-6.294, 5.341, 3.147], [-5.036, 6.231, 3.147], [-1.259, 5.341, 3.147], [-2.518, 2.67, 3.147], [-8.812, 8.902, 3.147], [-7.553, 9.792, 3.147], [-1.259, 1.78, 3.147], [0.0, 2.67, 3.147], [-5.037, 3.565, 4.382], [-2.514, 3.553, 4.387], [-3.776, 4.448, 4.382], [-5.041, 7.132, 4.391], [-1.254, 4.439, 4.39], [-6.3, 4.458, 4.388], [0.007, 3.547, 4.415], [-6.299, 8.025, 4.415], [1.264, 4.442, 4.424], [-7.555, 7.129, 4.425], [-10.069, 7.119, 4.445], [-8.811, 8.012, 4.448], [-2.517, 6.226, 5.614], [-3.781, 5.347, 5.614], [-1.264, 5.333, 5.622], [-5.032, 6.241, 5.626], [-2.523, 2.658, 5.634], [-6.289, 5.353, 5.637], [-1.262, 1.762, 5.687], [-7.55, 6.248, 5.689], [-0.005, 2.656, 5.695], [-6.286, 8.912, 5.695], [-7.549, 9.79, 5.75], [1.259, 1.778, 5.752], [-5.034, 3.556, 6.848], [-3.78, 4.456, 6.848], [-2.55, 3.564, 6.853], [-6.263, 4.45, 6.862], [-1.286, 4.453, 6.87], [-5.006, 7.118, 6.876], [-6.255, 8.015, 6.94], [-0.036, 3.553, 6.941], [1.23, 4.441, 6.986], [-7.525, 7.131, 6.988], [-10.07, 7.113, 7.075], [-8.821, 8.01, 7.079], [-2.598, 2.708, 8.105], [-1.331, 5.348, 8.106], [-3.769, 5.331, 8.104], [-2.525, 6.244, 8.102], [-4.962, 6.226, 8.115], [-6.212, 5.307, 8.119], [-1.394, 1.796, 8.225], [-6.195, 8.855, 8.233], [-7.414, 6.222, 8.23], [-0.103, 2.715, 8.242], [-7.477, 9.746, 8.429], [1.174, 1.813, 8.426], [-2.618, 3.595, 9.283], [-3.801, 4.451, 9.316], [-1.464, 4.488, 9.306], [-6.191, 4.411, 9.308], [-5.005, 3.555, 9.318], [-4.833, 7.08, 9.319], [-0.231, 3.69, 9.386], [-6.054, 7.9, 9.397], [0.83, 4.59, 9.435], [-7.121, 6.992, 9.458], [0.798, 1.144, 9.735], [-9.605, 6.822, 9.737], [-7.988, 6.163, 11.229], [-0.766, 1.252, 11.294], [-8.158, 9.158, 11.35], [-2.999, 5.437, 11.669], [-0.738, 3.827, 12.093], [-5.959, 4.827, 12.395], [-3.497, 3.122, 12.786], [-6.353, 7.734, 13.001], [-9.185, 7.2, 13.34], [-4.208, 6.272, 13.747], [0.899, 2.715, 13.743], [-1.593, 1.789, 14.123], [-1.99, 4.728, 14.358], [-7.326, 5.797, 14.656], [-4.95, 4.129, 15.13], [-7.47, 8.607, 15.383], [0.064, 0.611, 16.11], [-0.21, 3.468, 16.155], [-5.244, 7.007, 16.189], [-2.956, 2.73, 16.204], [-2.976, 5.408, 16.885], [-8.027, 6.315, 17.193], [-5.678, 4.648, 17.628], [-8.438, 9.279, 17.921], [-1.285, 1.548, 18.22], [-1.264, 4.203, 18.557], [-6.304, 7.764, 18.599], [-3.754, 3.291, 18.93], [-4.155, 6.242, 19.26], [-9.45, 7.326, 19.555], [-7.098, 5.652, 19.991], [0.43, 3.01, 20.276], [-2.08, 2.111, 20.93], [-2.283, 4.917, 20.977], [-7.381, 8.541, 21.039], [-5.093, 4.228, 21.039], [-5.128, 6.928, 21.777], [-0.094, 0.721, 22.067], [-7.814, 6.194, 22.507]]}}], "notes_on_the_results": {"notes": ["the search could add or remove atoms at the chemical potentials given, as if from a reservoir, and the interface energy includes what that gained; had the two crystals been their only source, with pure elements left over, the same cells would give 6.31 J/m², or less if those elements reacted in turn"]}, "run_times": ["structure search with the learned potential PET-MAD (255 atoms): 1,577 s on 16 vCPUs (AMD EPYC).", "r²SCAN relaxation in our DFT code (255 atoms): 1,917 s on 16 vCPUs (Intel Xeon).", "r²SCAN single point in our DFT code (255 atoms): 1,471 s on 16 vCPUs (Intel Xeon)."]}